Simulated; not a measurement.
{"formula": "La(OH)3", "space_group": "P6_3/m", "property": "spin–orbit splittings at the band edges", "method": {"name": "r²SCAN with spin–orbit coupling", "program": "dft", "known_error": "In our tests on 11 semiconductors with no atom heavier than tellurium, r²SCAN's split-off energies were typically 5% under the measured ones (in Carrier and Wei, arXiv:cond-mat/0403409), while its gaps are usually too narrow, and its spin splittings have had only one test against measurement (Sakano et al., arXiv:1205.3005)."}, "notes": ["The bands, and so the gap, were made self-consistent with spin–orbit coupling, with no atom moved.", "The crystal has an inversion, which with time reversal keeps every level twofold, so no band's spins are split.", "The remaining notes are on the crystal's structure and ground state.", "The gap in r²SCAN is typically 20 to 30% too narrow, by our tests."], "values": {"r²SCAN_gap_without_the_coupling_eV": 4.29, "r²SCAN_gap_with_the_coupling_eV": 4.28, "valence_top_at": "Γ", "conduction_bottom_at": "Γ", "valence_spin_splitting_meV": 0, "valence_spin_splitting_coefficient_α_eV_Å": 0, "conduction_spin_splitting_meV": 0, "conduction_spin_splitting_coefficient_α_eV_Å": 0}, "structure": {"cell": {"a": 6.552, "c": 3.84}, "sites": [["La", "2c", "1/3", "2/3", 0.25], ["O", "6h", 0.3913, 0.082, 0.25], ["H", "6h", 0.2762, 0.1324, 0.25]], "relaxed_in": "r²SCAN", "starting_structure": "a calculated one from the Materials Project"}, "ground_state": {"method": "r²SCAN", "program": "dft", "energy_above_hull_meV_per_atom": 0, "magnetic_order": "none"}, "notes_on_the_results": {"notes": ["Without the coupling, neither edge is a threefold level that lies clear of the other bands, so no split-off energy is given.", "The remaining notes are on the crystal's structure and ground state.", "The crystal's relaxation began in space group P1 with 14 atoms in the primitive cell, and ended within 0.03 Å of the higher symmetry of space group P6_3/m."]}, "run_times": {"this_property": ["r²SCAN+SOC single point with band energies (14 atoms, 72 k-points, with a search for the band edges over many further k-points): 25 s on 16 vCPUs (Intel Xeon)."]}}